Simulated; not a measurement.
{"formula": "SiC", "space_group": "P3m1", "property": "Pockels effect", "method": {"name": "r²SCAN perturbation theory for χ⁽²⁾, the Raman tensors, the Born charges and the vibrations at Γ, in a clamped cell at 0 K and at low optical frequency", "program": "Our DFT code for χ⁽²⁾, the Raman tensors and the refractive indices, 0.2.0 for the vibrations, the Born charges and the clamped permittivity, and 0.2.0 for the crystal's structure, with our own scripts for combining those by Veithen, Gonze and Ghosez's formula", "known_error": "In our tests on ten bulk crystals with gaps over 1.5 eV in r²SCAN, a main entry was typically 16% from the measured one and 0.6 to 1.3 times it, but three or four times off against films of AlN and GaN, and other entries were rougher."}, "notes": ["r is in Voigt's notation, with x along a and z along c. Symmetry gives the entries that aren't listed, and all change sign in the inverted crystal.", "Each largest value is over all polarisations of the light and directions of the field. The field's sense, which isn't given, is the one that makes r positive, and its parts' signs follow that.", "A field E changes the refractive index n by −n³rE/2.", "The remaining notes are on the crystal's structure and ground state.", "The gap in r²SCAN is typically 20 to 30% too narrow, by our tests."], "caution": "The crystal's structure or ground state is in some doubt; see the notes after the results.", "values": {"largest_r_pm_per_V": 0.46, "largest_n3r_pm_per_V": 7.71, "largest_n3r_over_the_permittivity_along_the_field_pm_per_V": 0.79, "of_the_largest_r": {"light_polarised": "at θ = 64° from z and φ = −30° from x", "field": "at θ = 70° from z and φ = −30° from x", "electrons_part_pm_per_V": 0.82, "ions_part_pm_per_V": -0.37, "clamped_permittivity_along_the_field": 9.81, "vibrations_that_give_most": [{"frequency_cm-1": 800, "part_pm_per_V": -0.34, "kinetic_energy": "70% on C and 30% on Si"}]}, "r_pm_per_V": {"r51": 0.28, "r22": 0.26, "r13": 0.25, "r33": -0.23}, "electrons_parts_pm_per_V": {"r51": 0.52, "r22": 0.46, "r13": 0.53, "r33": -0.87}, "ions_parts_pm_per_V": {"r51": -0.24, "r22": -0.2, "r13": -0.28, "r33": 0.63}, "refractive_indices_for_light_polarised": {"across c": 2.559, "along c": 2.595}}, "measured": ["Measured on SiC (6-layer polytype, P63mc): refractive index 2.65 (at 589.3 nm, in the basal plane).", "Measured on SiC (hexagonal moissanite, P63mc): refractive index 2.691 (single crystal, at 589 nm, along c).", "Measured on SiC (α, P63mc): refractive index 2.654 (in the basal plane, 298 K).", "Measured on SiC (P63mc): refractive index 2.7029 (at 601.6 nm, along c, 300 K, Cauchy fit to Powell's minimum-deviation data).", "Measured on SiC (hexagonal, P63mc): refractive index 2.65 (at 589 nm, in the basal plane, 298 K).", "Measured on SiC (6-layer polytype, P63mc): refractive index 2.69 (at 589.3 nm, along c)."], "structure": {"cell": {"a": 3.078, "c": 12.593}, "sites": [["Si", "1a", 0, 0, 0], ["Si", "1a", 0, 0, 0.4005], ["Si", "1b", "1/3", "2/3", 0.2001], ["Si", "1b", "1/3", "2/3", 0.6005], ["Si", "1c", "2/3", "1/3", 0.8003], ["C", "1a", 0, 0, 0.15], ["C", "1a", 0, 0, 0.5509], ["C", "1b", "1/3", "2/3", 0.3505], ["C", "1b", "1/3", "2/3", 0.7505], ["C", "1c", "2/3", "1/3", 0.9503]], "relaxed_in": "r²SCAN", "starting_structure": "a calculated one from the Materials Project"}, "ground_state": {"method": "r²SCAN", "program": "our DFT code", "energy_above_hull_meV_per_atom": 0, "magnetic_order": "none"}, "notes_on_the_results": {"notes": ["The electrons' response keeps r²SCAN's own gap, which is about 2.5 eV on its k-mesh, though a mesh can miss the band edges. The cell is clamped, as above its acoustic resonances, so the part that a piezoelectric strain adds is left out.", "The product n³r is largest for about the same light and field as r.", "The ratio of n³r to the clamped permittivity along the field is largest for about the same light and field as r.", "The structure was relaxed with older ones. The vibrations and the Born charges have the older ones too.", "The remaining notes are on the crystal's structure and ground state.", "Another structure of this formula is level with the crystal within the error of its estimate. The estimate rests on a stored DFT result in VASP's r²SCAN, shifted by a fit to the scale of our DFT code's r²SCAN. Only the shift depends on a structure that a learned potential relaxed."]}, "run_times": {"this_property": ["Our DFT code, r²SCAN DFPT Γ-point phonons, permittivity and Born charges with their ground state (10 atoms, 144 k-points, 896-point k-mesh for the field's response in a reduced basis): 66 s on 16 vCPUs (AMD EPYC).", "Our DFT code, r²SCAN DFPT Raman tensors and χ⁽²⁾ with their ground state (10 atoms, 50 k-points, further k-points of its own for the field's response): 93 s on 16 vCPUs (Intel Xeon).", "Together these used 42 vCPU-minutes."]}}